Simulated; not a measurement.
{"step": "CH3C(CH)O* → CH3C(C)O* + H*", "face": "Mo(110)", "about": "Part of a network of reactions for the thermal atomic layer deposition of Mo on itself. The slab was cut from the crystal at rev-vdW-DF2's lattice (a = 3.149 Å), and is 6.7 Å thick, with its lowest 50% of atoms held. In rev-vdW-DF2's tests of this slab with Cl, CO and an adatom, a finer k-mesh than the energies' moved an energy of adsorption by up to 0.03 eV (1.5%), a wider cell (where the site was the same) by 0.02 eV (0.8%), and more held layers by 0.02 eV (0.9%), where the percentages are of those energies' mean size. ", "method": "Plane-wave PAW DFT in our DFT code. rev-vdW-DF2 made the structures and vibrations, from starts that learned potentials proposed, and r²SCAN+rVV10, optB88-vdW and RPBE are single points on those structures. optB88-vdW is close kin to rev-vdW-DF2, so their agreement shows little, and RPBE has no dispersion, so it binds large fragments too weakly. A star marks what is adsorbed. Each fragment is alone in its cell on a clean face, where a film that grows is crowded and rough. Energies are electronic, with no zero-point energy unless they say so. The slab is Mo64, with its lowest 32 atoms held, in a cell of 1.12 nm² by 25 Å, with a dipole correction. Its k-mesh is 2×2 shifted for structures and 3×3 for energies, which are extrapolated from a Gaussian smearing of 0.2 eV. Each energy had a search for lower electronic states. rev-vdW-DF2's also tested for a magnet, and the other methods have spin only where it found one. Wavenumbers are with the slab held still, so by the reduced mass the stretch of a bond to one of its atoms is too low, by up to about half where that atom is much the lighter. Reactants and products are each at their lowest found, and apart, from runs that aren't among those timed here. Atoms count as bonded within 1.22 times the sum of their covalent radii plus 0.1 Å, and hollows of different stacking aren't told apart.", "search": "The learned potential PET-MAD began 18 scans and 40 guesses with the bonds half made, and refined the lowest, which it also tried at 24 other places. Another learned potential climbed from 32 copies of the lowest tops. DFT tried 3 of the lowest paths, and a lower one may exist. Moves between sites and conformers are taken to be faster than the step. One calculator jumped between all these structures, which is the likely cause of any warning on its trajectory's energy.", "known_errors": ["Against 15 barriers of small molecules on Ru, Rh, Ir and NiAl, derived from measurements (three are those of functionals that match molecular beams, one of them RPBE), the mean absolute error was 0.41 eV (46% of the mean size) in rev-vdW-DF2, 0.50 (55%) in r²SCAN+rVV10, 0.35 (39%) in optB88-vdW and 0.16 (18%) in RPBE. On average rev-vdW-DF2 put the 7 from the gas 0.56 eV (77%) too low, the 5 splittings on the surface 0.29 eV (31%) too low and the 3 recombinations 0.28 eV (22%) too high. In rev-vdW-DF2, 29 differences between them of over 0.2 eV (0.87 on average) were 58% off, and 86% had the right sign. So rev-vdW-DF2 missed our pass mark (0.2 eV and 25%, with differences under 50% off and 85% right in sign). RPBE met it. Trends between faces are barely tested. No measured case had a halogen, a precursor or a large ligand, or was on Mo or a silicide.", "A random 162 steps were searched again on PET-MAD alone, about three times as hard and from another seed. In rev-vdW-DF2 its top was over 0.1 eV lower (about 14% of a typical barrier) in 24, and that much higher in 11. Only 10 of the lower ones were converged saddles that lead to the products, and those were at most 0.5 eV lower.", "As a test of the program alone, VASP made r²SCAN+rVV10 single points on the same structures for 1099 steps of smaller fragments without spin. Its barriers differed from our DFT code's by a mean 0.004 eV (0.6% of their mean size), and by at most 0.03."], "outcome": "The top is a saddle that was converged on DFT's forces, with a negative curvature along its mode. DFT relaxations from its two sides gave the structures before and after it. Those could stop at 0.05 eV/Å, so either may be a shelf and no true minimum.", "top_above_the_reactants_eV": {"rev-vdW-DF2": 0.7, "r²SCAN+rVV10": 0.74, "optB88-vdW": 0.73, "RPBE": 0.69, "range": "0.05 eV, 7% of their mean size (0.04 eV without RPBE)"}, "reaction_energy_eV": {"rev-vdW-DF2": -0.32, "r²SCAN+rVV10": -0.37, "optB88-vdW": -0.32, "RPBE": -0.32, "range": "0.05 eV, 15% of their mean size (0.05 eV without RPBE)", "signs": "agree"}, "rates": {"about": "By transition-state theory, at kT/h over the highest in free energy of the top and the two sides, with no tunnelling, diffusion or count of equivalent paths. Where two fragments meet, a constant is per site, and is to be multiplied by both coverages. The adsorbate's atoms vibrate harmonically on a rigid slab, with imaginary modes and those under 50 cm⁻¹ raised to that, which understates the entropy of what is loosely bound.", "°C": [200, 300, 400], "forward": {"rev-vdW-DF2_zero_point_change_to_the_top_eV": -0.12, "rev-vdW-DF2_prefactor_over_the_top_at_300_°C_per_s": "9.2e+12", "log10_rate_constant_per_s": {"rev-vdW-DF2": [6.7, 7.8, 8.6], "r²SCAN+rVV10": [6.2, 7.5, 8.3], "optB88-vdW": [6.4, 7.6, 8.5], "RPBE": [6.8, 7.9, 8.7], "range": [0.6, 0.4, 0.4], "range_without_RPBE": [0.5, 0.3, 0.3]}}, "backward": {"rev-vdW-DF2_zero_point_change_to_the_top_eV": -0.03, "rev-vdW-DF2_prefactor_over_the_top_at_300_°C_per_s": "1.1e+13", "log10_rate_constant_per_s": {"rev-vdW-DF2": [2.4, 4.3, 5.6], "r²SCAN+rVV10": [1.5, 3.5, 5.0], "optB88-vdW": [2.1, 4.1, 5.5], "RPBE": [2.4, 4.3, 5.7], "range": [0.9, 0.8, 0.7], "range_without_RPBE": [0.9, 0.8, 0.6]}}}, "in_rev-vdW-DF2": {"apart": {"CH3C(CH)O*": "C to 3 Mo; C to 2 Mo; O to 2 Mo", "CH3C(C)O*": "C to 3 Mo; C to 2 Mo; O to 2 Mo", "H*": "H to 3 Mo"}, "along_the_path": {"before": {"eV_against_the_top_on_the_structures_mesh": -0.21, "parting_C1–H2_Å": 1.19, "bonded": "C to 3 Mo; H to 1 Mo; C to 1 Mo; O to 2 Mo"}, "top": {"eV_against_the_top_on_the_structures_mesh": 0.0, "parting_C1–H2_Å": 1.56, "bonded": "C to 3 Mo; H to 1 Mo; C to 1 Mo; O to 2 Mo"}, "after": {"eV_against_the_top_on_the_structures_mesh": -0.9, "parting_C1–H2_Å": 2.77, "bonded": "C to 3 Mo; H to 3 Mo; C to 1 Mo; O to 2 Mo"}}, "at_the_top": {"bonds_to_the_slab_Å": {"C1–Mo(s)": [2.15, 2.16, 2.23], "H2–Mo(s)": [1.77], "C3–Mo(s)": [2.17], "O8–Mo(s)": [2.19, 2.21]}, "own_bonds_Å": {"C1–C3": 1.42, "C3–C4": 1.49, "C4–H5": 1.1, "C4–H6": 1.1, "C4–H7": 1.1, "C3–O8": 1.41}, "bader_charge_e": -1.47, "bader_charges_e": {"C1": -0.69, "H2": -0.16, "C3": 0.32, "C4": 0.05, "H5": 0.02, "H6": 0.03, "H7": 0.03, "O8": -1.06}, "work_function_eV": {"clean": 4.84, "with_it": 4.52}, "d_band_centre_of_the_bonded_atoms_when_clean_eV": -0.21, "largest_move_of_a_slab_atom_Å": 0.17, "wavenumbers_cm-1": "885i 120 145 179 201 251 322 399 432 503 582 598 789 955 1001 1082 1330 1359 1414 1424 1726 2921 2989 3035", "structure_Å": "C1 0.00 0.00 1.44; H2 0.30 -1.52 1.67; C3 1.15 0.49 2.12; C4 1.25 1.34 3.34; H5 2.14 1.99 3.29; H6 1.33 0.70 4.23; H7 0.35 1.96 3.43; O8 2.35 -0.10 1.67; Mo(s) -0.38 -1.57 0.03; Mo(s) -1.40 0.98 0.12; Mo(s) 1.40 0.98 0.02; Mo(s) 2.45 -1.66 0.11"}}, "run_times": ["a search for a fragment's poses with the learned potential PET-MAD (72 atoms): 229 s on 16 vCPUs (AMD EPYC).", "a search for a step's saddles with the learned potential PET-MAD (72 atoms): 437 s on 16 vCPUs (AMD EPYC).", "rev-vdW-DF2 search for a saddle and its ends in our DFT code, with the learned potential PET-MAD choosing the steps (72 atoms): 1,139 s on 16 vCPUs (AMD EPYC).", "rev-vdW-DF2 relaxation of a slab in our DFT code (64 atoms): 29 s on 16 vCPUs (AMD EPYC).", "rev-vdW-DF2 single point on a slab in our DFT code, with a search for lower electronic states, 3 runs (64 to 72 atoms): 20 to 447 s each on 16 vCPUs (AMD EPYC).", "r²SCAN+rVV10 single point on a slab in our DFT code, with a search for lower electronic states, 2 runs (64 to 72 atoms): 166 to 195 s each on 16 vCPUs (AMD EPYC).", "optB88-vdW single point on a slab in our DFT code, with a search for lower electronic states, 2 runs (64 to 72 atoms): 41 to 79 s each on 16 vCPUs (AMD EPYC).", "RPBE single point on a slab in our DFT code, with a search for lower electronic states, 2 runs (64 to 72 atoms): 45 to 60 s each on 16 vCPUs (AMD EPYC).", "searches for saddles and their ends with a learned potential, and not DFT (72 atoms): 5 s on one shared H100.", "rev-vdW-DF2 force constants of an adsorbate by finite differences in our DFT code, 2 runs (72 atoms): 533 to 564 s each on 16 vCPUs (AMD EPYC)."]}